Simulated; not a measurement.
{"formula": "CrPd12Ga3", "space_group": "P4/mmm", "property": "Bader charges", "method": {"name": "r²SCAN, with Bader's analysis of the density", "program": "our DFT code", "known_error": "In our tests on over 100 crystals, our DFT code's and VASP's mean charges of an element differed by 0.01 e in the median, and by about 0.3 e at most, in perchlorates, where our DFT code's match a calculation with all the electrons."}, "notes": ["Sites are numbered by element in the order of the structure's list, and are given only where an element's atoms differ by 0.05 e or more.", "A Bader charge is not an oxidation state: in a salt it's usually smaller, and in an alloy it also counts how the atoms share the space.", "Our own script averages the atoms' charges, and gives any maximum of the density on a bond between two like atoms of a non-metal or metalloid to those atoms.", "Electrons between the atoms, as in an electride, count as an atom's unless the density has a maximum there.", "The remaining notes are on the crystal's structure and ground state.", "r²SCAN puts the magnetic metals Cr, Fe and Co too low in energy beside many of their compounds, so one that has been made can seem unstable, most of all where that element is among its competing phases.", "r²SCAN can give a metal moments that are too large, or that the real one lacks, and can choose the wrong order."], "structure": {"cell": {"a": 3.896, "c": 15.46}, "sites": [["Cr", "1a", 0, 0, 0], ["Pd", "1c", 0.5, 0.5, 0], ["Pd", "1d", 0.5, 0.5, 0.5], ["Pd", "2h", 0.5, 0.5, 0.2491], ["Pd", "4i", 0, 0.5, 0.1252], ["Pd", "4i", 0, 0.5, 0.3747], ["Ga", "1b", 0, 0, 0.5], ["Ga", "2g", 0, 0, 0.2532]], "relaxed_in": "r²SCAN", "starting_structure": "a calculated one from the Alexandria database"}, "values": {"mean_charges_e": {"Cr": 1.05, "Pd": -0.26, "Ga": 0.69}, "charges_of_unlike_sites_e": {"Pd1": -0.34, "Pd2": -0.23, "Pd3": -0.22, "Pd4": -0.28, "Pd5": -0.24}, "mean_basin_volumes_Å3": {"Cr": 10.6, "Pd": 15.7, "Ga": 12.0}}, "ground_state": {"method": "r²SCAN", "program": "our DFT code", "energy_above_hull_meV_per_atom": 40, "magnetic_order": "antiferromagnetic"}, "run_times": {"this_property": ["Our DFT code, r²SCAN single point with Bader charges (32 atoms, 400 k-points, spin-polarised): 3.6 min on 16 vCPUs (Intel Xeon)."]}}